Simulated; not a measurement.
{"formula": "Sr2Pd12Ga7", "space_group": "P-6", "property": "relaxed structure and formation energy", "method": {"name": "r²SCAN", "program": "dft", "known_error": "On alloys and other crystals with few anions or none in our tests, it missed measured formation enthalpies by 0.05 eV per atom and volumes by 1.5% on average. Its competing phases and elements may have used any of our builds. Put on one zero, their energies agreed within 0.13 meV per atom in nine of ten, but about one magnetic run in fifty ended in another state."}, "notes": ["A learned potential took the relaxation's first steps, and DFT finished it. No distortion of lower symmetry was looked for, except any that an order of spins or orbitals brings, so the crystal may be unstable against one.", "The hull is built from a list of measured and predicted phases of these elements, in the same method. Most of those were relaxed by a learned potential and then loosely by DFT, which in a few left the potential's cell as it was.", "In our tests the cohesive energies of 22 transition metals missed by 0.4 eV per atom on average, and a compound carries its elements' errors in proportion.", "The states at the Fermi level are averaged over about 0.1 eV.", "A label such as Sr1 counts that element's sites, in the structure's order.", "The formation energy is relative to fcc Sr (ferromagnetic in r²SCAN, unlike the real metal; the moments lower that metal by about 8 meV per Sr atom), fcc Pd (ferromagnetic in r²SCAN, unlike the real metal; the moments lower that metal by about 10 meV per Pd atom) and α-Ga.", "Our list of phases has no other structure of this formula, so none was compared."], "values": {"formation_energy_eV_per_atom": -0.705, "energy_above_hull_meV_per_atom": 35, "cohesive_energy_eV_per_atom": 4.17, "band_gap_eV": 0.0, "states_at_fermi_level_per_eV_per_atom": 0.33, "unenhanced_sommerfeld_coefficient_mJ_per_K2_per_mol_of_atoms": 0.79, "density_g_per_cm3": 9.03, "volume_Å3_per_atom": 16.99, "magnetic_order": "none", "dimensions_of_bonding": 3, "is_polar": false, "nearest_neighbours_Å": {"Pd–Ga": 2.45, "Sr–Pd": 3.21, "Sr–Ga": 3.29}, "neighbours": {"Sr1": "6 Ga at 3.29 Å and 12 Pd (6 at 3.31, 3 at 3.39 and 3 at 3.52 Å)", "Sr2": "9 Pd (6 at 3.21 and 3 at 3.57 Å) and 6 Ga at 3.31 Å", "Pd1": "4 Ga (2 at 2.54, 1 at 2.55 and 1 at 2.58 Å), 3 Pd (1 at 2.85 and 2 at 2.87 Å) and 3 Sr (2 at 3.21 and 1 at 3.52 Å) [2 more Pd at 3.39 Å]", "Pd2": "4 Ga (1 at 2.45, 1 at 2.47 and 2 at 2.52 Å), 7 Pd (3 at 2.85, 2 at 2.93 and 2 at 3.03 Å) and 1 Sr at 3.39 Å", "Pd3": "4 Ga (1 at 2.56, 2 at 2.63 and 1 at 2.67 Å), 5 Pd (2 at 2.85, 2 at 2.87 and 1 at 2.92 Å) and 3 Sr (2 at 3.31 and 1 at 3.57 Å)", "Pd4": "5 Ga (1 at 2.52, 2 at 2.67 and 2 at 2.71 Å) and 7 Pd at 2.92 to 3.12 Å", "Ga1": "9 Pd (3 at 2.45 and 6 at 2.71 Å) [tricapped trigonal prism]", "Ga2": "7 Pd at 2.47 to 2.67 Å and 2 Sr at 3.31 Å", "Ga3": "7 Pd at 2.52 to 2.67 Å and 2 Sr at 3.29 Å"}, "shortest_distances_of_other_pairs_Å": {"Ga–Ga": 3.41}, "lowest_mixture_of_other_formulas": [{"formula": "SrPd3Ga2", "space_group": "P6/mmm", "share_of_atoms": 0.571, "formation_energy_eV_per_atom": -0.812, "structure_is_from": "OQMD"}, {"formula": "Pd2Ga", "space_group": "Pnma", "share_of_atoms": 0.429, "formation_energy_eV_per_atom": -0.645, "structure_is_from": "the Materials Project"}], "energy_above_that_mixture_meV_per_atom": 35}, "structure": {"cell": {"a": 10.106, "c": 4.034}, "sites": [["Sr", "1a", 0, 0, 0], ["Sr", "1d", "1/3", "2/3", 0.5], ["Pd", "3j", 0.1242, 0.3936, 0], ["Pd", "3j", 0.3873, 0.1972, 0], ["Pd", "3k", 0.036, 0.7597, 0.5], ["Pd", "3k", 0.5539, 0.1275, 0.5], ["Ga", "1e", "2/3", "1/3", 0], ["Ga", "3j", 0.0464, 0.5977, 0], ["Ga", "3k", 0.2699, 0.0286, 0.5]], "relaxed_in": "r²SCAN", "before_relaxation": {"source": "a calculated one from the Alexandria database", "space_group": "P-6", "cell": {"a": 10.159, "c": 4.103}, "sites": [["Sr", "1a", 0, 0, 0], ["Sr", "1d", "1/3", "2/3", 0.5], ["Pd", "3j", 0.1271, 0.3933, 0], ["Pd", "3j", 0.3854, 0.1949, 0], ["Pd", "3k", 0.0345, 0.7581, 0.5], ["Pd", "3k", 0.5555, 0.13, 0.5], ["Ga", "1e", "2/3", "1/3", 0], ["Ga", "3j", 0.0447, 0.5943, 0], ["Ga", "3k", 0.2692, 0.0265, 0.5]]}}, "notes_on_the_results": {"notes": ["The relaxed crystal is itself among the listed phases, one from Alexandria.", "No lower state came from starting with parallel spins."]}, "run_times": {"relaxation_and_ground_state": ["The learned potential PET-MAD, first guess at the structure, which DFT may not use (21 atoms): 11 s on 4 vCPUs (Intel Xeon).", "r²SCAN single point, 5 runs (21 atoms): from 21 s (144 k-points, light settings) to 2.8 min (300 k-points) on 4 vCPUs, summing to 7.1 min.", "r²SCAN relaxation (21 atoms, 144 k-points, 5 steps): 68 s on 4 vCPUs (Intel Xeon 6975P-C).", "r²SCAN single point with band energies (21 atoms, 160 k-points, bands at 109 k-points): 1.7 min on 4 vCPUs (AMD EPYC 9R45).", "Together these used 40 vCPU-minutes."]}}